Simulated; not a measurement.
{"formula": "Gd2Si2O7", "space_group": "C2/m", "property": "phonon spectrum", "method": {"name": "harmonic phonons by finite displacements in r²SCAN", "program": "The DFT code for the forces and phonopy 4.13 for the interpolation, with our own scripts for the force constants and sums", "known_error": "In our tests of r²SCAN on magnetic insulators, mostly with a U, the highest optical frequency at Γ, without any longitudinal shift, was typically 1% from the measured one and at worst 35% (17 crystals), and the entropy, which lacks the spins' part, up to 22% too low (4)."}, "notes": ["The force constants are from frozen waves at 6 distinct wavevectors, on a superlattice that is at least 9 Å across.", "The LO–TO splitting is from Born charges and ε∞ found by perturbation theory with PBEsol, on the crystal as relaxed in PBEsol, so the longitudinal modes and the highest frequency are less sure than the rest.", "The optical frequencies at Γ are without the shift of the longitudinal modes.", "On a superlattice under 10 Å across the displacements may be off by 5% or more, since it has few of the long waves on which they rest.", "The sums over the modes are given whether or not the crystal survives to each temperature, and leave out anharmonicity, thermal expansion and the spins' part.", "An instability between the calculated wavevectors could be missed, as could a weak one to a uniform strain.", "The Debye temperature is that of a Debye spectrum with the same mean frequency, and can lie far from the usual one, which rests on the sound waves.", "The dispersion's lines are in the reciprocal axes of the conventional cell, and run from Γ up to the wave that doubles the primitive cell. A point with * is interpolated, which is least sure for the lowest branches, and can make a real mode imaginary. At ζ = 0 the longitudinal modes have their shift for that direction. On a superlattice under 10 Å across, a low mode with * can be off by half or more, as one was in our test of HfVGe.", "Wavevectors q are in the reciprocal axes of the conventional cell. After ≡ comes the shortest equivalent one.", "The remaining notes are on the crystal's structure and ground state.", "The gap in r²SCAN is typically 20 to 30% too narrow, by our tests.", "r²SCAN can choose the wrong magnetic order, or give one to a crystal that really has none."], "caution": "The crystal's structure or ground state is in some doubt; see the notes after the results.", "values": {"has_imaginary_modes": false, "highest_frequency_cm-1": 1122, "optical_frequencies_at_gamma_cm-1": [75, 134, 140, 154, 162, 195, 195, 207, 234, 254, 283, 319, 352, 374, 389, 403, 461, 471, 482, 488, 507, 544, 651, 840, 880, 902, 905, 906, 939, 1064], "highest_longitudinal_frequency_at_gamma_cm-1": 1122, "frequencies_at_zone_boundary_cm-1": {"q = (1, 0, 1/2) ≡ (0, 1, 1/2)": [46, 56, 89, 98, 121, 132, 153, 168, 169, 218, 220, 240, 262, 289, 322, 324, 356, 393, 406, 431, 464, 504, 505, 522, 541, 660, 842, 886, 912, 920, 943, 954, 1068], "q = (0, 0, 1/2)": [53, 94, 99, 105, 138, 153, 164, 169, 186, 215, 218, 269, 270, 313, 330, 334, 342, 390, 423, 437, 472, 479, 504, 514, 532, 653, 860, 889, 893, 901, 922, 1029, 1082], "q = (1/2, 1/2, 0)": [54, 72, 98, 99, 141, 148, 157, 167, 184, 195, 229, 234, 259, 304, 326, 328, 394, 402, 429, 430, 461, 472, 511, 547, 562, 642, 847, 891, 910, 914, 948, 949, 1099], "q = (1/2, 1/2, 1/2)": [66, 84, 99, 116, 122, 139, 157, 160, 188, 198, 216, 257, 262, 285, 309, 349, 384, 394, 413, 427, 459, 507, 515, 528, 536, 638, 841, 884, 903, 926, 927, 986, 1076], "q = (1, 0, 0) ≡ (0, 1, 0)": [69, 89, 96, 110, 139, 151, 172, 180, 198, 213, 227, 235, 244, 320, 350, 350, 380, 382, 431, 449, 460, 465, 478, 482, 558, 667, 845, 874, 910, 916, 953, 992, 1070]}, "dispersion_cm-1": {"(ζ, 0, 0)": {"ζ = 0": [0, 0, 0, 75, 134, 140, 158, 162, 195, 205, 207, 254, 268, 283, 319, 352, 377, 389, 403, 467, 471, 488, 507, 544, 588, 651, 847, 880, 905, 906, 938, 939, 1113], "ζ = 1/2*": [70, 78, 80, 103, 137, 153, 155, 162, 183, 205, 218, 229, 267, 300, 325, 332, 398, 412, 412, 441, 458, 472, 503, 554, 558, 651, 853, 879, 899, 934, 943, 945, 1101], "ζ = 1": [69, 89, 96, 110, 139, 151, 172, 180, 198, 213, 227, 235, 244, 320, 350, 350, 380, 382, 431, 449, 460, 465, 478, 482, 558, 667, 845, 874, 910, 916, 953, 992, 1070]}, "(0, ζ, 0)": {"ζ = 0": [0, 0, 0, 75, 140, 143, 154, 162, 195, 195, 212, 234, 254, 319, 352, 353, 374, 389, 403, 461, 471, 482, 503, 507, 561, 651, 840, 902, 905, 906, 939, 998, 1064], "ζ = 1/2*": [37, 64, 82, 92, 149, 149, 157, 170, 185, 208, 222, 233, 249, 325, 342, 360, 369, 392, 406, 462, 466, 480, 486, 494, 558, 659, 842, 888, 908, 915, 942, 996, 1068], "ζ = 1": [69, 89, 96, 110, 139, 151, 172, 180, 198, 213, 227, 235, 244, 320, 350, 350, 380, 382, 431, 449, 460, 465, 478, 482, 558, 667, 845, 874, 910, 916, 953, 992, 1070]}, "(0, 0, ζ)": {"ζ = 0": [0, 0, 0, 75, 134, 140, 155, 162, 195, 207, 209, 254, 283, 302, 319, 352, 374, 389, 403, 468, 471, 484, 488, 507, 544, 651, 847, 880, 905, 906, 939, 1020, 1080], "ζ = 1/4*": [49, 64, 81, 98, 119, 144, 159, 168, 187, 212, 214, 257, 291, 297, 332, 341, 360, 392, 397, 469, 471, 475, 496, 507, 541, 652, 853, 883, 901, 904, 930, 1025, 1081], "ζ = 1/2": [53, 94, 99, 105, 138, 153, 164, 169, 186, 215, 218, 269, 270, 313, 330, 334, 342, 390, 423, 437, 472, 479, 504, 514, 532, 653, 860, 889, 893, 901, 922, 1029, 1082]}}, "density_of_states": {"bin_width_cm-1": 100, "percent_of_modes": [9, 19, 13, 13, 14, 9, 3, 0, 7, 11, 4, 0]}, "mean_frequency_cm-1": 435, "mean_frequency_by_element_cm-1": {"Gd": 138, "Si": 586, "O": 477}, "debye_temperature_of_the_mean_frequency_K": 835, "widest_gap_cm-1": 167, "branch_groups": [{"branches": 25, "range_cm-1": [0, 595], "kinetic_energy_percent": {"O": 63, "Gd": 24, "Si": 13}}, {"branches": 1, "range_cm-1": [634, 668], "kinetic_energy_percent": {"Si": 56, "O": 43}}, {"branches": 6, "range_cm-1": [835, 1039], "kinetic_energy_percent": {"O": 67, "Si": 33}}, {"branches": 1, "range_cm-1": [1064, 1122], "kinetic_energy_percent": {"O": 84, "Si": 16}}], "zero_point_energy_meV_per_atom": 80.9, "vibrational_free_energy_meV_per_atom": {"50 K": 81, "100 K": 79, "200 K": 70, "298 K": 54, "600 K": -27, "1000 K": -187}, "vibrational_entropy_J_per_K_mol_atoms": {"50 K": 1.5, "100 K": 5.0, "200 K": 12.2, "298 K": 18.4, "600 K": 32.4, "1000 K": 44.2}, "isochoric_heat_capacity_J_per_K_mol_atoms": {"50 K": 3.0, "100 K": 7.4, "200 K": 13.6, "298 K": 17.3, "600 K": 22.1, "1000 K": 23.8}, "isochoric_specific_heat_at_298_K_J_per_g_K": 0.395, "mean_on_site_force_constant_N_per_m": {"Gd": 238, "Si": 711, "O": 291}, "rms_displacement_along_one_axis_at_298_K_Å": {"Gd": 0.074, "Si": 0.069, "O": 0.097}, "rms_displacement_along_one_axis_at_0_K_Å": {"Gd": 0.032, "Si": 0.04, "O": 0.059}, "rms_displacement_by_axis_at_298_K_Å": {"Gd": {"a": 0.067, "b": 0.07, "c": 0.084}, "Si": {"a": 0.063, "b": 0.078, "c": 0.065}, "O": {"a": 0.089, "b": 0.106, "c": 0.094}}}, "structure": {"cell": {"a": 6.979, "b": 9.116, "c": 4.748, "beta": 101.49}, "sites": [["Gd", "4g", 0, 0.3054, 0], ["Si", "4i", 0.2164, 0, 0.4146], ["O", "2c", 0, 0, 0.5], ["O", "4i", 0.3763, 0, 0.7136], ["O", "8j", 0.2358, 0.1469, 0.2257]], "relaxed_in": "r²SCAN", "starting_structure": "a calculated one from the Alexandria database"}, "ground_state": {"method": "r²SCAN", "program": "dft", "energy_above_hull_meV_per_atom": 9, "magnetic_order": "antiferromagnetic"}, "notes_on_the_results": {"notes": ["The zone's boundary is listed only where a wave doubles the cell. The softest mode there has 77% of its kinetic energy on Gd and 23% on O.", "The forces are those of its calculated antiferromagnetic order at 0 K.", "The remaining notes are on the crystal's structure and ground state.", "The crystal lies 9 meV per atom above another structure of this formula, a measured one (COD 8103805) in space group P-1."]}, "run_times": {"this_property": ["r²SCAN single point (11 atoms, 96 k-points, spin-polarised): 35 s on 4 vCPUs (AMD EPYC).", "r²SCAN single point, 89 runs (spin-polarised): from 10 s (11 atoms, 96 k-points) to 29 s (22 atoms, 48 k-points) on 16 vCPUs (AMD EPYC), summing to 30 min.", "PBEsol single point, 2 runs (11 atoms, spin-polarised): 13 s (75 k-points) and 39 s (288 k-points) on 4 vCPUs (AMD EPYC).", "PBEsol relaxation (11 atoms, 75 k-points, spin-polarised, 5 steps): 9 s on 16 vCPUs (AMD EPYC).", "PBEsol single point with band energies, 2 runs (11 atoms, 288 k-points, spin-polarised): 13 s (bands at 24 k-points) and 22 s (bands at 114 k-points) on 16 vCPUs (AMD EPYC).", "PBEsol DFPT permittivity and Born charges with their ground state (11 atoms, 75 k-points, 144-point k-mesh for the field's response in a reduced basis, 288-point k-mesh for the sum of the electric susceptibility, spin-polarised): 91 s on 16 vCPUs (AMD EPYC).", "phonopy, phonon spectrum and thermal properties from given force constants (11 atoms): 4 s on 4 vCPUs (AMD EPYC).", "phonopy, phonon density of states from given force constants (11 atoms): 3 s on 4 vCPUs (AMD EPYC).", "phonopy, phonon dispersion from given force constants (11 atoms): 2 s on 4 vCPUs (AMD EPYC).", "Together these used 8.8 vCPU-hours."]}}